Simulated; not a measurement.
{"formula": "ScAuZn", "space_group": "Immm", "property": "Bader charges", "method": {"name": "r²SCAN, with Bader's analysis of the density", "program": "our DFT code", "known_error": "In our tests on over 100 crystals, our DFT code's and VASP's mean charges of an element differed by 0.01 e in the median, and by about 0.3 e at most, in perchlorates, where our DFT code's match a calculation with all the electrons."}, "notes": ["A Bader charge is not an oxidation state: in a salt it's usually smaller, and in an alloy it also counts how the atoms share the space.", "Our own script averages the atoms' charges, and gives any maximum of the density on a bond between two like atoms of a non-metal or metalloid to those atoms.", "Electrons between the atoms, as in an electride, count as an atom's unless the density has a maximum there.", "The values leave out spin–orbit coupling."], "values": {"mean_charges_e": {"Sc": 1.61, "Au": -1.4, "Zn": -0.21}, "mean_basin_volumes_Å3": {"Sc": 11.3, "Au": 25.7, "Zn": 16.4}}, "structure": {"cell": {"a": 4.452, "b": 6.179, "c": 7.759}, "sites": [["Sc", "4g", 0, 0.2528, 0], ["Au", "4i", 0, 0, 0.3228], ["Zn", "4j", 0.5, 0, 0.1595]], "relaxed_in": "r²SCAN", "starting_structure": "a calculated one from the Alexandria database"}, "ground_state": {"method": "r²SCAN", "program": "our DFT code", "energy_above_hull_meV_per_atom": 34, "magnetic_order": "none"}, "notes_on_the_results": {"notes": ["The remaining notes are on the crystal's structure and ground state.", "The crystal lies 34 meV per atom above another structure of this formula, one from OQMD in space group P-62m."]}, "run_times": {"this_property": ["Our DFT code, r²SCAN single point with Bader charges (6 atoms, 864 k-points): 25 s on 4 vCPUs (Intel Xeon)."]}}